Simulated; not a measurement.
{"formula": "NpIr5P2", "space_group": "Immm", "property": "orbital make-up of the electronic states", "method": {"name": "r²SCAN, with Löwdin's projections of the states", "program": "our DFT code", "known_error": "In our tests on 61 crystals, our DFT code and VASP agreed within 0.05 eV on a centre and 1 point on a share nine times in ten, but another choice of orbitals often changes a share by 10 to 60% of itself, and typically moves a centre by 0.1 eV, or by 0.3 for an early metal's d and 0.7 for a metal's p."}, "notes": ["Our DFT code projects the states on free atoms' orbitals, made orthogonal by Löwdin's method, and our own script averages over energy, so counts and shares are approximate.", "A shell's centre is the mean energy of the middle 80% of its filled states, over all its element's atoms, and its marks are the means around their 10% and 90% points. Its count includes its share of the bonds, so a formally empty shell has one too.", "Energies are from the Fermi level, and states are counted down to −12 eV, or −17 for Np 6d and P 3p. A shell may have gaps between its marks, so its centre is a mean and needn't be a level. Weight in a distant band can pull a mark far out, and the centre too.", "In reality the 5f states of Np are much changed by spin–orbit coupling and by correlation, which are left out, so their figures are only a rough guide.", "Densities of states are of both spins, and are converged to about 5%, except beside narrow peaks and in dips. Those at the Fermi level are averaged over about 0.1 eV, so beside a steep edge they take in its tail.", "The rest of the states lies in shells that aren't named, such as most elements' outer s, or in no orbital, as between the atoms. Most metals' empty p shells aren't projected on, so their neighbours' counts and shares take in part of that weight.", "The d shell of Np is wide enough to take in part of the neighbours' states, so its weight in the filled states and at the Fermi level can be too high.", "These states are calculated without spin–orbit coupling, which would split Ir 5d.", "The remaining notes are on the crystal's structure and ground state.", "A partly filled 5f shell has several states in r²SCAN, and a calculation can end in one that is up to 0.1 eV per atom above the lowest, with another gap and another ranking of the magnetic orders. In our tests, r²SCAN's volumes for metals with moments on uranium, plutonium or americium ran from 6% too small to 15% too large.", "The ground state's moments on neptunium are the spins alone, without the orbital moments that spin–orbit coupling brings. The real moments on neptunium, and their order, may be quite different, and in many such metals they vanish.", "DFT can miss strong correlation in the 5f bands of neptunium, so the real states at the Fermi level may be quite different.", "r²SCAN can give a metal moments that are too large, or that the real one lacks, and can choose the wrong order."], "structure": {"cell": {"a": 3.921, "b": 6.801, "c": 9.288}, "sites": [["Np", "2a", 0, 0, 0], ["Ir", "2d", 0.5, 0, 0.5], ["Ir", "8l", 0, 0.2071, 0.3552], ["P", "4j", 0.5, 0, 0.252]], "relaxed_in": "r²SCAN", "starting_structure": "a calculated one from the Alexandria database"}, "values": {"filled_shells": {"Np 6d": {"electrons_per_atom": 2.7, "centre_eV": -3.67, "lower_mark_eV": -9.1, "upper_mark_eV": -0.9}, "Np 5f": {"electrons_per_atom": 4.0, "centre_eV": -1.34, "lower_mark_eV": -2.6, "upper_mark_eV": -0.8}, "Ir 5d": {"electrons_per_atom": 7.8, "centre_eV": -3.64, "lower_mark_eV": -6.6, "upper_mark_eV": -1.2}, "P 3p": {"electrons_per_atom": 3.3, "centre_eV": -6.35, "lower_mark_eV": -8.4, "upper_mark_eV": -2.4}}, "states_at_the_fermi_level_per_eV_per_atom": 0.28, "mean_states_per_eV_per_atom_in_ranges_from_the_fermi_level": {"−1.5 to 0 eV": 0.82, "−0.3 to 0 eV": 0.27, "0 to 0.3 eV": 0.31, "0 to 1.5 eV": 0.82}, "shares_at_the_fermi_level_percent": {"Ir 5d": 64, "Np 5f": 15, "Np 6d": 6, "P 3p": 5, "the rest": 11}, "states_at_the_fermi_level_per_eV_per_atom_of_its_element": {"Np 6d": 0.14, "Np 5f": 0.33, "Ir 5d": 0.28, "P 3p": 0.051}}, "ground_state": {"method": "r²SCAN", "program": "our DFT code", "energy_above_hull_meV_per_atom": 0, "magnetic_order": "antiferromagnetic"}, "notes_on_the_results": {"notes": ["Within 1.5 eV of the Fermi level the density of states, per eV and atom and averaged over about 0.1 eV, is highest (1.72) at −1.30 eV. Within 1.5 eV of the Fermi level it is lowest (0.26) at −0.10 eV."]}, "run_times": {"this_property": ["Our DFT code, r²SCAN single point with density of states (16 atoms, 180 k-points, 1,190-point k-mesh for the density of states, spin-polarised): 99 s on 16 vCPUs (Intel Xeon)."]}}